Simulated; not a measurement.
{"formula": "InP", "space_group": "F-43m", "property": "the elastic constants, and the bulk, shear and Young's moduli", "method": {"name": "small strains, starting from the crystal as relaxed in LDA", "program": "our DFT code", "run_in": "LDA", "as_run": ["Our DFT code strained the relaxed crystal, in LDA."], "in_general": "The cell is strained slightly along each independent direction, its atoms are relaxed, and the elastic constants are read from the stresses, in the ground state's own method and magnetic order. The moduli are Hill's means for a dense polycrystal at 0 K. They say how a perfect crystal gives at first, and nothing of when it yields or breaks. Our DFT code, VASP or ABINIT gives the forces and stresses, and our own scripts fit the constants to them. Outside our DFT code they also relax the atoms, and they correct VASP's stress for its cutoff."}, "notes": ["Our DFT code strained the relaxed crystal, in LDA."], "structure": {"cell": {"a": 5.826}, "sites": [["In", "4a", 0, 0, 0], ["P", "4c", 0.25, 0.25, 0.25]], "relaxed_in": "LDA", "starting_structure": "a measured one from the Crystallography Open Database"}, "values": {"bulk_modulus_in_GPa": 71, "shear_modulus_in_GPa": 34, "Young's_modulus_in_GPa": 88}, "notes_on_the_results": {"notes": ["Elastic constants in GPa (atoms relaxed under strains of about 1%): C₁₁ = 100, C₁₂ = 56.6, C₄₄ = 45.4.", "A polycrystal, by Hill's mean: bulk modulus 71.3 GPa, shear modulus 33.9 GPa, Young's modulus 87.8 GPa, Poisson's ratio 0.29."]}, "run_times": {"this_calculation": ["Our DFT code, LDA relaxation in a fixed cell for the elastic constants, 2 runs (2 atoms, 1,024 k-points, 3 steps): 7 to 10 s each on 4 vCPUs (Intel Xeon)."]}}